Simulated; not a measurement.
{"formula": "SrPt5Si3", "space_group": "Cmcm", "property": "plasma frequency and Fermi velocity", "method": {"name": "r²SCAN", "program": "The DFT code and BoltzTraP2 26.3.1", "known_error": "In our tests on 28 metals, its plasma frequencies missed the measured ones by 13% in the median and were mostly too high, most of all in the magnets Fe and FeSn, at 1.7 and 2.6 times the measured."}, "notes": ["BoltzTraP2 interpolated the bands from 816 irreducible k-points. The sums over the Fermi surface are at 300 K, without spin–orbit coupling. The plasma frequency is Drude's, unscreened. All electrons are taken to have one mean free path λ, which isn't calculated. Correlations that make electrons heavier are left out."], "values": {"plasma_frequency_eV": 3.3, "rms_fermi_velocity_1e5_m_per_s": 4.66, "resistivity_times_mean_free_path_1e-16_ohm_m2": 22.8, "lowest_plasma_frequency_eV": 2.56, "highest_plasma_frequency_eV": 3.88, "resistivity_times_mean_free_path_along_best_axis_1e-16_ohm_m2": 17.7, "resistivity_times_mean_free_path_along_worst_axis_1e-16_ohm_m2": 31.5}, "structure": {"cell": {"a": 3.958, "b": 12.5, "c": 12.677}, "sites": [["Sr", "4c", 0, 0.1553, 0.25], ["Pt", "4a", 0, 0, 0], ["Pt", "8f", 0, 0.2076, 0.5764], ["Pt", "8f", 0, 0.4473, 0.1441], ["Si", "4c", 0, 0.8843, 0.25], ["Si", "8f", 0, 0.3863, 0.539]], "relaxed_in": "r²SCAN", "starting_structure": "a calculated one from the Alexandria database"}, "ground_state": {"method": "r²SCAN", "program": "dft", "energy_above_hull_meV_per_atom": 10, "magnetic_order": "none"}, "notes_on_the_results": {"notes": ["The plasma frequency is 3.88 eV along a, 3.31 along c and 2.56 along b, with a root mean square of 3.30. On their own k-mesh, these sums have 0.33 states per eV and atom at the Fermi level.", "The resistivity times λ is 17.7 × 10⁻¹⁶ Ω m² along a, 22.9 along c and 31.5 along b, with a harmonic mean of 22.8."]}, "run_times": {"this_property": ["r²SCAN single point with band energies, 7 runs (18 atoms, 180 k-points): from 18 s (bands at 339 k-points) to 2.8 min (bands at 320 k-points) on 16 vCPUs, summing to 8.6 min.", "BoltzTraP2, band interpolation and Boltzmann transport, 4 runs (18 atoms): from 3 s (7 bands, 54 irreducible k-points) to 5 s (8 bands, 816 irreducible k-points) on 4 vCPUs (AMD EPYC), summing to 14 s.", "Together these used 2.3 vCPU-hours."]}}